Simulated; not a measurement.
{"formula": "CuMg30MnO32", "space_group": "P4/mmm", "property": "magnetic ground state among collinear orders", "method": {"name": "r²SCAN+U (U = 1.7 eV on Mn)", "program": "dft", "known_error": "On oxides and halides with a U in our tests, it told rightly whether a magnet has a net moment or is an antiferromagnet in 158 of 184, missed measured ordered moments by 0.3 μB on average, and gave an order to 10 of 11 that really have none. Its competing phases and elements may have used any of our builds. Put on one zero, their energies agreed within 0.13 meV per atom in nine of ten, but about one magnetic run in fifty ended in another state."}, "notes": ["The moments are spins alone, and a site's is that within a sphere whose radius is about 0.4 of its atom's shortest bond.", "A label such as O1 counts that element's sites, in the structure's order.", "r²SCAN binds monovalent Cu in oxides too weakly against divalent Cu and the metal, by about 0.1 eV for each Cu atom in our test against measurement. So it makes Cu₂O unstable against CuO and Cu, though the real one is stable."], "caution": "Some of these results are doubtful; see the notes after them.", "structure": {"cell": {"a": 8.444, "c": 8.39}, "sites": [["Cu", "1a", 0, 0, 0], ["Mg", "1c", 0.5, 0.5, 0], ["Mg", "1d", 0.5, 0.5, 0.5], ["Mg", "2e", 0, 0.5, 0.5], ["Mg", "2f", 0, 0.5, 0], ["Mg", "4j", 0.2493, 0.2493, 0], ["Mg", "4k", 0.2509, 0.2509, 0.5], ["Mg", "8s", 0.2516, 0, 0.2473], ["Mg", "8t", 0.2501, 0.5, 0.2495], ["Mn", "1b", 0, 0, 0.5], ["O", "2g", 0, 0, 0.2436], ["O", "2h", 0.5, 0.5, 0.2503], ["O", "4i", 0, 0.5, 0.2507], ["O", "4l", 0.2578, 0, 0], ["O", "4m", 0.2539, 0, 0.5], ["O", "4n", 0.2509, 0.5, 0], ["O", "4o", 0.2505, 0.5, 0.5], ["O", "8r", 0.2494, 0.2494, 0.2502]], "relaxed_in": "r²SCAN+U (U = 1.7 eV on Mn)", "starting_structure": "a calculated one from the Materials Project"}, "values": {"magnetic_order": "ferrimagnetic", "kind_of_order_is_decided_in_this_method": false, "net_moment_μB_per_formula_unit": 4.0, "magnetisation_T": 0.078, "site_moments_μB": {"Cu": -0.58, "Mn": 4.1, "O1": -0.05, "O5": 0.04}, "list_of_orders": [{"order": "the ground state's order (spins opposed in all of the Cu–Mn pairs at 4.20 Å and none of the Cu–Cu pairs at 8.45 Å)", "energy_meV_per_magnetic_atom": -112}, {"order": "spins opposed in all of the Cu–Mn pairs at 4.20 Å and all of the Cu–Cu pairs at 8.45 Å", "energy_meV_per_magnetic_atom": -112}, {"order": "spins opposed in all of the Cu–Mn pairs at 4.20 Å and half of the Cu–Cu pairs at 8.45 Å", "energy_meV_per_magnetic_atom": -112}, {"order": "parallel spins (0.7 μB on Cu)", "energy_meV_per_magnetic_atom": 0}]}, "ground_state": {"method": "r²SCAN+U", "program": "dft", "energy_above_hull_meV_per_atom": 17}, "notes_on_the_results": {"notes": ["By their coarse meshes of k-points, the list's energies can be several meV off.", "The magnetic order is undecided, since the lowest states are too close to rank with confidence. One of them has opposed spins and no net moment, and the values are for another. Spins are opposed in all of the Cu–Mn pairs at 4.20 Å. The pairs that O bridges at over 140° are Cu–O–Mn at 4.20 Å (180°), all opposed.", "This is the lowest state found from nine collinear starts. The list's distances and energies, per Cu or Mn atom, are from rougher runs with fewer k-points, on the structure relaxed from parallel spins. With the two compared states relaxed and with the full k-points, this state lies 131 meV per Cu or Mn atom below parallel spins. The list leaves out further states, from −69 up.", "The crystal has moments on Cu, which has no U, and in our tests on such compounds the gap in r²SCAN+U was typically a third of HSE06's."]}}